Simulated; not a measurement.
{"formula": "MgO", "space_group": "Fm-3m", "property": "a dopant's or impurity's charge states, levels and formation energy", "of": {"defect": "interstitial F"}, "series": ["Guests between the atoms in MgO (Fm-3m)", "F between the atoms in different crystals"], "results": {"r²SCAN": {"method": {"name": "r²SCAN supercell at one k-point, searched from several starting structures in PBEsol, corrected for its size, and set against HSE06's band edges, with the energies of the states that are stable or nearly so from a larger supercell of 160 atoms", "program": "VASP 6.6.1 for the supercells and the alignment of the band edges, and our DFT code for the host's permittivities, gap in HSE06 and competing phases, with our own scripts for the search, the relaxations and the size correction", "known_error": "As it's run here, against 10 measured levels of interstitials (all in Si or Ge), this method was 0.08 eV off on average, or 7% of the gap (18% at worst), where guessing mid-gap is 27% off. Any that it didn't find in the gap (2) count as at its edge. That passed our mark. The tests of the method as it's run here weren't blind: the calculation, and our rules for which values count, were refined after results on those cases had been seen, though nothing was fitted to them. Formation energies were checked only for 8 interstitial 3d metals in Si, and were 0.43 eV (16%) from measured ones on average, and mostly too low.", "formation_energies": "They are VASP's, all raised by 0.08 eV, which is our DFT code's difference from it on single points at a charge of −1, each with its own elements. That is because VASP's PAW files here are lighter. At a charge of +2 the shifted energy still lies about 0.11 eV above our DFT code's."}, "values": {"host_band_gap_in_HSE06_eV": 6.54, "stable_charges": [1, -1], "further_charges_may_be_stable": true, "transition_levels": [{"charges": "+1/-1", "above_valence_band_eV": 2.95, "below_conduction_band_eV": 3.59}], "formation_energy_with_fermi_level_at_valence_band_top_eV": {"+1": 2.19, "0": 5.37, "-1": 8.08}, "formation_energy_with_fermi_level_in_mid_gap_eV": 4.81, "growth_for_these_energies": {"favours_the_defect": "most", "chemical_potentials_from_elements_at_0_K_eV": {"F": -3.34}, "in_equilibrium_with": ["O₂ gas at 1000 K and 1 bar", "solid MgF₂ from the Materials Project"]}, "capture_of_a_carrier": {"charge_before": 0, "captures": "electron", "zero_phonon_line_eV": 3.83, "relaxation_energy_eV": 2.29, "mean_phonon_energy_meV": 70, "huang_rhys_factor": 32.8, "classical_barrier_to_nonradiative_capture_eV": 0.26, "emission_peak_if_radiative_eV": 1.54, "emission_width_at_300_K_eV": 1.01}}, "bader_charges": {"method": "Bader's partition of r²SCAN's density in our DFT code, on VASP's structures and spins, in units of e. They are usually much smaller than formal charges.", "by_the_cell's_charge": {"+2": {"guest": -0.95, "nearest_neighbours": [{"element": "Mg", "count": 6, "mean_charge": 1.75, "in_the_perfect_crystal": 1.74}, {"element": "O", "count": 1, "mean_charge": -0.64, "in_the_perfect_crystal": -1.74}]}, "+1": {"guest": -0.96, "nearest_neighbours": [{"element": "Mg", "count": 6, "mean_charge": 1.74, "in_the_perfect_crystal": 1.74}, {"element": "O", "count": 1, "mean_charge": -0.9, "in_the_perfect_crystal": -1.74}]}, "−1": {"guest": -0.94, "nearest_neighbours": [{"element": "Mg", "count": 4, "mean_charge": 1.75, "in_the_perfect_crystal": 1.74}, {"element": "O", "count": 4, "mean_charge": -1.71, "in_the_perfect_crystal": -1.74}]}}}, "second_code": {"method": "Our DFT code repeated the stable states in r²SCAN as single points on VASP's structures and spins, with its own PAW files and its own energies of the elements. It then searched each for a lower electronic state, with the spin free and the atoms held. The structures, the band edges, any change in a larger supercell and any hydrogen-like estimate are taken from the first calculation, so those aren't checked.", "levels_above_valence_band": {"(+1/−1)": {"VASP_eV": 2.95, "dft_eV": 2.97, "difference_as_percent_of_the_gap": 0.4}}, "formation_energy_from_the_elements_in_mid_gap": {"VASP_eV": 1.39, "dft_eV": 1.48, "difference_as_percent": 5.9}, "search_by_charge": {"+2": "It found no state more than 0.05 eV lower.", "+1": "It found no state more than 0.05 eV lower.", "−1": "It found no state more than 0.05 eV lower."}}, "g0w0": {"method": "Our DFT code ran G₀W₀ from r²SCAN, without spin–orbit coupling, on the host's own cell, with a k-mesh of 5×5×5, and on the defect's closed shells, with the supercell's 78 sites and one k-point. A closed shell's quasiparticle gives the level with the atoms held, and our own code corrects that for the cell's size, taking its charge as a point. VASP's energy of the relaxation that follows is added where an electron leaves, and subtracted where one arrives. A level that takes several electrons at once is the mean of its steps. These levels weren't converged in the cell's size or checked against measurements, and a d or f level can depend strongly on the functional from which G₀W₀ starts.", "host's_gap_eV": 8.15, "levels": {"(+1/−1)": {"r²SCAN's_level_as_percent_of_HSE06's_gap": 45, "doubt": "Our DFT code warned of this quasiparticle, or it mixes several of r²SCAN's orbitals.", "G₀W₀'s_level_above_its_valence_band_eV": 3.54, "as_percent_of_its_gap": 43, "steps": [{"from_charge": 1, "to_charge": 0, "G₀W₀'s_level_with_the_atoms_held_eV": 8.37, "r²SCAN's_relaxation_energy_eV": 4.0}, {"from_charge": -1, "to_charge": 0, "G₀W₀'s_level_with_the_atoms_held_eV": 1.06, "r²SCAN's_relaxation_energy_eV": 1.65}]}}}}, "HSE06": {"method": {"name": "HSE06 supercell at one k-point, with the atoms relaxed from where r²SCAN left them after a search in PBEsol, and also from where the other hybrid did, and corrected for its size, with r²SCAN's changes of energy in a larger supercell of 160 atoms", "program": "Our DFT code, after the semilocal runs in VASP 6.6.1, with our own scripts for the search, the relaxations and the size correction", "known_error": "As it's run here, against 9 measured levels of interstitials (all in Si or Ge), this method was 0.13 eV off on average, or 12% of the gap (28% at worst), where guessing mid-gap is 26% off. Any that it didn't find in the gap (2) count as at its edge. That missed our pass mark, since it lacked over a fifth of the levels. It gave no value for 1 more. The tests of the method as it's run here weren't blind: the calculation, and our rules for which values count, were refined after results on those cases had been seen, though nothing was fitted to them."}, "values": {"host_band_gap_eV": 6.54, "stable_charges": [1, -1], "further_charges_may_be_stable": true, "transition_levels": [{"charges": "+1/-1", "above_valence_band_eV": 3.01, "below_conduction_band_eV": 3.52}]}}, "DD-RSH-CAM": {"method": {"name": "DD-RSH-CAM supercell at one k-point, with the atoms relaxed from where r²SCAN left them after a search in PBEsol, and corrected for its size, with r²SCAN's changes of energy in a larger supercell of 160 atoms", "program": "Our DFT code, after the semilocal runs in VASP 6.6.1, with our own scripts for the search, the relaxations and the size correction", "known_error": "As it's run here, against 9 measured levels of interstitials (all in Si or Ge), this method was 0.23 eV off on average, or 20% of the gap (54% at worst), and mostly too high, where guessing mid-gap is 26% off. Any that it didn't find in the gap (2) count as at its edge. That missed our pass mark, since it lacked over a fifth of the levels. It gave no value for 1 more. The tests of the method as it's run here weren't blind: the calculation, and our rules for which values count, were refined after results on those cases had been seen, though nothing was fitted to them."}, "values": {"host_band_gap_eV": 8.53, "stable_charges": [1, -1], "further_charges_may_be_stable": true, "transition_levels": [{"charges": "+1/-1", "above_valence_band_eV": 4.38, "below_conduction_band_eV": 4.15}]}}}, "formation_energy_from_the_elements_in_mid_gap": {"about": "The guest comes from its element at 0 K, and any atom that it replaces returns to its own, so no compound limits their chemical potentials. The Fermi level is in the middle of HSE06's gap, and each method has its own lowest charge there. The elements have r²SCAN's structures and magnetic orders in each method, but for weak moments and moves worth under 0.05 eV, and any change that r²SCAN found in a larger supercell is added in each. Unless it's noted otherwise, the r²SCAN and rev-vdW-DF2 values are VASP's, shifted by our DFT code's difference from it on single points in r²SCAN. The HSE06 value comes from the same code and supercells as its levels, with no dispersion forces. The rev-vdW-DF2 value comes from single points in VASP on r²SCAN's structures and spins, at each charge within 0.5 eV of the lowest in r²SCAN. HSE06's and rev-vdW-DF2's formation energies haven't been checked against measurements.", "r²SCAN": {"program": "VASP, shifted towards our DFT code", "charge": -1, "energy_eV": 1.48}, "HSE06": {"program": "our DFT code", "charge": -1, "energy_eV": 1.57, "by_charge_with_fermi_level_at_valence_band_top_eV": {"+1": -1.18, "−1": 4.84}}, "rev-vdW-DF2": {"program": "VASP, shifted towards our DFT code", "charge": -1, "energy_eV": 1.67}, "agreement": {"on_the_sign": "they agree", "spread_eV": 0.19, "spread_as_percent_of_the_mean_size": 12}}, "explaining_quantities": {"about": "These are for the first supercell, and the charges that came out stable, except those whose energy is only an estimate. Each functional relaxes from the last one's structure, and stops once it's predicted to gain under 8 meV more (16 in r²SCAN, after its first step), so distances may be a few hundredths of an Å off its own minimum, or still the last one's. One k-point can split bonds that should be equal, by as much as 6% for a soft centre in a narrow gap, and so a splitting of that size doesn't show a real distortion. A guest's move off its site may be false too. Orbitals are Kohn–Sham ones at the supercell's one k-point, which misses the band edges, and count from that functional's own valence-band top with no correction for the cell's charge, so they aren't transition levels. The nearest atoms needn't all be bonded.", "host_band_edges_on_r²SCAN's_structure_with_the_mean_potentials_aligned": {"r²SCAN": {"valence_band_top_eV": 0.0, "conduction_band_bottom_eV": 5.66}, "HSE06": {"valence_band_top_eV": -0.84, "conduction_band_bottom_eV": 5.7}}, "host_static_permittivity_in_r²SCAN_principal_values": [9.8, 9.8, 9.8], "r²SCAN": {"moments_and_shares": "within VASP's atomic spheres", "by_charge": {"+2": {"is_settled": false, "no_atom_moved_in_this_functional": true, "nearest_atoms_Å": {"Mg": [2.1, 2.11, 2.18, 2.19, 2.37, 2.39], "O": [2.33]}, "largest_move_of_a_host_atom_Å": 2.17, "the_cell's_moment_μB": 1, "moment_on_the_guest_μB": 0.0, "highest_filled_orbital": {"eV": -0.2, "percent_on_the_guest": 0}, "lowest_empty_orbital": {"eV": 0.17, "percent_on_the_guest": 0}}, "+1": {"no_atom_moved_in_this_functional": true, "nearest_atoms_Å": {"Mg": [2.1, 2.11, 2.18, 2.22, 2.33, 2.35], "O": [2.46]}, "largest_move_of_a_host_atom_Å": 2.3, "the_cell's_moment_μB": 0, "highest_filled_orbital": {"eV": 0.17, "percent_on_the_guest": 0}, "lowest_empty_orbital": {"eV": 6.04, "percent_on_the_guest": 2}}, "-1": {"no_atom_moved_in_this_functional": true, "nearest_atoms_Å": {"Mg": [1.87, 1.88, 1.88, 1.88], "O": [2.17, 2.17, 2.18, 2.18]}, "largest_move_of_a_host_atom_Å": 0.36, "the_cell's_moment_μB": 0, "highest_filled_orbital": {"eV": 0.8, "percent_on_the_guest": 13}, "lowest_empty_orbital": {"eV": 6.5, "percent_on_the_guest": 0}}}}, "HSE06": {"moments_and_shares": "Hirshfeld's and Voronoi's, in our DFT code", "by_charge": {"+2": {"is_settled": false, "nearest_atoms_Å": {"Mg": [2.1, 2.11, 2.19, 2.19, 2.39], "O": [2.36]}, "largest_move_of_a_host_atom_Å": 2.2, "the_cell's_moment_μB": 1, "moment_on_the_guest_μB": 0.0, "highest_filled_orbital": {"eV": -0.21, "percent_on_the_guest": 0}, "lowest_empty_orbital": {"eV": 1.57, "percent_on_the_guest": 0}}, "+1": {"nearest_atoms_Å": {"Mg": [2.1, 2.1, 2.18, 2.22, 2.35, 2.36], "O": [2.48]}, "the_cell's_moment_μB": 0, "highest_filled_orbital": {"eV": 0.07, "percent_on_the_guest": 0}, "lowest_empty_orbital": {"eV": 7.16, "percent_on_the_guest": 3}}, "-1": {"nearest_atoms_Å": {"Mg": [1.87, 1.87, 1.87, 1.88], "O": [2.18, 2.18, 2.18, 2.18]}, "largest_move_of_a_host_atom_Å": 0.37, "the_cell's_moment_μB": 0, "highest_filled_orbital": {"eV": 0.61, "percent_on_the_guest": 10}, "lowest_empty_orbital": {"eV": 7.4, "percent_on_the_guest": 0}}}}, "DD-RSH-CAM": {"moments_and_shares": "Hirshfeld's and Voronoi's, in our DFT code", "by_charge": {"+2": {"is_settled": false, "nearest_atoms_Å": {"Mg": [2.1, 2.11, 2.19, 2.2, 2.4], "O": [2.37]}, "largest_move_of_a_host_atom_Å": 2.21, "the_cell's_moment_μB": 1, "moment_on_the_guest_μB": 0.0, "highest_filled_orbital": {"eV": -0.22, "percent_on_the_guest": 0}, "lowest_empty_orbital": {"eV": 4.39, "percent_on_the_guest": 0}}, "+1": {"nearest_atoms_Å": {"Mg": [2.09, 2.09, 2.19, 2.22, 2.35, 2.36], "O": [2.5]}, "largest_move_of_a_host_atom_Å": 2.32, "the_cell's_moment_μB": 0, "highest_filled_orbital": {"eV": -0.02, "percent_on_the_guest": 0}, "lowest_empty_orbital": {"eV": 9.21, "percent_on_the_guest": 3}}, "-1": {"nearest_atoms_Å": {"Mg": [1.87, 1.87, 1.87, 1.87], "O": [2.18, 2.18, 2.18, 2.19]}, "largest_move_of_a_host_atom_Å": 0.37, "the_cell's_moment_μB": 0, "highest_filled_orbital": {"eV": 0.49, "percent_on_the_guest": 8}, "lowest_empty_orbital": {"eV": 9.44, "percent_on_the_guest": 0}}}}}, "structure": {"host": {"relaxed_in": "r²SCAN", "relaxed_by": "our DFT code", "cell": {"a": 4.204}, "sites": [["Mg", "4a", 0, 0, 0], ["O", "4b", 0.5, 0.5, 0.5]], "starting_structure": "a measured one from the Crystallography Open Database"}, "defect_in_r²SCAN": {"supercell_vectors_Å": [[-6.306, 4.204, 6.306], [-6.306, -6.306, 4.204], [6.306, 4.204, 6.306]], "the_16_nearest_atoms_from_the_guest_by_charge_Å": {"+2, not settled": [["Mg", -2.1, 0.08, 0.0], ["Mg", 0.09, -2.11, 0.0], ["Mg", 0.11, 0.1, 2.18], ["Mg", 0.11, 0.11, -2.18], ["O", 1.65, 1.64, 0.07], ["Mg", -0.12, 2.37, 0.0], ["Mg", 2.39, -0.13, 0.0], ["O", -1.98, -2.0, 0.0], ["O", -1.97, 0.12, 2.08], ["O", 0.12, -1.97, -2.08], ["O", 0.13, -1.98, 2.07], ["O", -1.97, 0.11, -2.09], ["O", -2.04, 2.19, -0.01], ["O", 2.21, -2.05, 0.0], ["O", 0.11, 2.2, -2.07], ["O", 0.1, 2.2, 2.08]], "+1": [["Mg", -2.1, 0.09, 0.01], ["Mg", 0.1, -2.1, 0.01], ["Mg", 0.11, 0.11, -2.17], ["Mg", 0.12, 0.11, 2.21], ["Mg", -0.05, 2.33, 0.02], ["Mg", 2.35, -0.06, 0.02], ["O", 1.72, 1.71, 0.39], ["O", -1.98, -1.99, -0.01], ["O", 0.12, -1.97, -2.07], ["O", -1.97, 0.11, -2.08], ["O", -1.97, 0.12, 2.08], ["O", 0.12, -1.98, 2.08], ["O", -2.01, 2.19, 0.01], ["O", 2.2, -2.02, 0.01], ["O", 0.12, 2.19, -2.06], ["O", 2.2, 0.11, -2.06]], "-1": [["Mg", -1.09, -1.08, 1.07], ["Mg", 1.1, 1.09, 1.06], ["Mg", -1.08, 1.08, -1.09], ["Mg", 1.09, -1.08, -1.09], ["O", -1.26, 1.27, 1.24], ["O", 1.27, -1.26, 1.23], ["O", -1.25, -1.25, -1.27], ["O", 1.26, 1.25, -1.26], ["O", -1.04, -1.04, 3.15], ["O", 1.06, 1.06, 3.14], ["O", -1.04, -3.15, 1.04], ["O", -3.16, -1.05, 1.04], ["O", -3.15, 1.05, -1.07], ["O", 1.05, 3.17, 1.03], ["O", -1.04, 3.16, -1.07], ["O", 1.05, -3.16, -1.06]]}}}, "notes": {"on all the methods": ["Charges from +3 to −1 were calculated, in a supercell of 78 atoms whose images lie 9.9 Å apart. There, at one mean-value k-point, away from Γ, VASP relaxed 53 defect structures with PBEsol, and then, with r²SCAN, the best at each charge that the defect held. A relaxation stops, often at its first step in the second functional, once it is predicted to gain under 4 meV more in the first or 8 meV in the second (16 after its first step), and that gain is counted. One that runs out of steps may have up to 50 meV left. The size correction (after Kumagai and Oba) uses a static permittivity of 9.8. Of the structures in PBEsol, 32 began from random places, at charges of +2, +1, 0 and −1, and one of these came to no usable end. Where PBEsol left other forms near the best there, the lowest few were relaxed in r²SCAN too. Last, eight in PBEsol began from the best structure of a nearby charge. That stage found no clearly lower state that is counted.", "Only its likeliest places and some random ones were calculated, so a lower one may have been missed.", "A guest that takes a host atom's site, and leaves that atom between the others, can count as this defect too, but the search often misses such forms. The values aren't compared with those of the two as separate defects, which may cost less.", "At a charge of +2 and +1 it has in effect taken one O's site in the first supercell, so the atom without a site is the host's.", "Only the nearest neighbours are listed, so longer bonds may be left out.", "Every value leaves out spin–orbit coupling, which in r²SCAN hardly changes the host's gap.", "The host was relaxed with its symmetry kept. On a coarser k-mesh that both codes took, VASP's gap with the supercell's PAW files differs from our DFT code's in HSE06 by −0.033 eV (−0.5%), and in DD-RSH-CAM by −0.105 eV (−1.2%). The conduction-band bottom is set by our DFT code's gap, so depths below it from VASP's cells would change by as much against VASP's own.", "DD-RSH-CAM's share of exact exchange comes from the electronic permittivity in r²SCAN, and wasn't made self-consistent. Fitted to the screening in the random-phase approximation on r²SCAN's bands, its inverse range is 1.47 Å⁻¹.", "The search can still miss a lower structure. In 91 settled defects of a random sample, twelve further random starting structures at each charge that they held lowered the least energy at some Fermi level by over 0.1 eV in 11, in r²SCAN's first supercell. The median of those falls was 0.4 eV (17% of the gap), and the largest 1.9 eV. Counting unstable charges too, 27 of 424 states fell by over 0.1 eV. This record's values include no such further random structures.", "To scale any error here, 0.1 eV is 1.5% of this crystal's gap in HSE06. The tests and other runs of ours that the methods' notes cite mostly used earlier builds of the programs."], "on r²SCAN": ["Aligned by the mean electrostatic potential, HSE06's valence-band top lies 0.84 eV below r²SCAN's, and its conduction-band bottom 0.04 eV above r²SCAN's, whose gap is 5.66 eV with the supercell's settings. Unless it is said below, a deep level stays put while those edges move, so its depth changes by that edge's shift.", "With r²SCAN, VASP also relaxed the states that are stable or nearly so in a larger supercell, of 160 atoms whose images lie 12.6 Å apart, and corrected them likewise. That changed their energies by 0.00 eV at +2, −0.04 eV at +1, −0.04 eV at 0 and −0.05 eV at −1. The results include those changes, while the structures and the relaxation that follows a capture are the first cell's. Any other charge takes the change of the nearest one that was repeated. Counting from the valence-band top, the first cell alone gave (+2/+1) at 0.43 eV; (+1/−1) at 2.95 eV. Not all of that is settled.", "The level (+1/−1) takes more than one electron at once (negative U), and there the charge 0 lies 0.23 eV higher.", "At a charge of −1, it has 4 Mg at 1.88 Å and 4 O at 2.17 Å. At a charge of +1, it has 6 Mg at 2.10 to 2.35 Å and 1 O at 2.46 Å, and one O atom has moved 2.3 Å away from it, and two O have formed a bond of 1.44 Å. At a charge of +2, with one unpaired electron and 57% of the atoms' spin on two O, it has 6 Mg at 2.10 to 2.39 Å and 1 O at 2.33 Å, and one O atom has moved 2.2 Å away from it, and two O have formed a bond of 1.37 Å.", "From its element at 0 K, whatever else that would form, it costs 3.34 eV less.", "At a charge of 0 the defect can capture an electron from the conduction-band bottom, which frees 3.83 eV. The atoms then move, by 4.4 amu^½ Å in mass-weighted distance, and give 2.29 eV to phonons, so the emission peaks at 1.54 eV. Of that relaxation, 0.45 eV is the correction for the cell's size, mostly for the ions' polarisation beyond it. The motion and its forces are only those within the cell. By the forces that set off that motion, the phonons' mean energy is 70 meV, and so the Huang–Rhys factor is 33. That makes the band 0.94 eV wide at half its height in the cold, and 1.01 eV at 300 K. The two states' parabolas cross 0.26 eV up, which is the classical barrier to capture without light. Any error in HSE06's gap passes into these energies. This capture is at the level (0/−1), 2.71 eV above the valence-band top and 3.83 eV below the conduction-band bottom. That isn't among the levels above, since the state at a charge of 0 misses being stable by 0.23 eV where it comes nearest. In that state, with one unpaired electron and 69% of the atoms' spin on one O, it has 3 Mg at 1.86 Å and 1 O at 1.88 Å, and one O atom has moved 0.8 Å away from it. Stiff modes rule the phonons' mean energy, so the Huang–Rhys factor is a lower bound. In our tests of an earlier version of this method in GaN, emission peaks were 0.15 to 0.9 eV too low, or 4 to 26% of its gap.", "At a charge of +2 the last hole lies on the host, is repelled by the defect, and is bound by less than the valence-band top moves from r²SCAN to HSE06, so that charge isn't counted. Whether a charge more positive than +1 is stable isn't known, since that turns on an energy that this method can't give.", "These numbers aren't settled, and are only for information. With the Fermi level at the valence-band top, the formation energy came out at 3.56 eV at a charge of +3 and 1.80 eV at +2. Counted from the valence-band top, the runs put the level (+2/+1) at 0.39 eV.", "F₂ and O₂ are taken as no richer than at 1000 K and 1 bar, and all else is at 0 K.", "HSE06 often makes so wide a gap too narrow, by a few tenths of an eV or, in the widest, by over 2 eV, so levels may lie further from one edge or both than is given, and one just inside the true gap may be missed. The edges' error also passes into the formation energies of charged states, and of those with a shallow or localised carrier.", "The chemical potentials rest on energies at 0 K in r²SCAN, by our DFT code, of the elements, the host and any competing phases, each relaxed within its symmetry and searched for lower magnetic states in small cells. Those phases were picked from lists of known and predicted crystals by earlier calculations and learned potentials' estimates, so one may have been missed. Unmeasured cells that seem to be only the host with a little of the guest weren't counted.", "Between the charges +2 and +1 this F's Bader charge changes by only 0.01 e, so the carriers that make that difference probably lie mostly on the host's atoms.", "Between the charges +1 and −1 this F's Bader charge changes by only 0.02 e, so the carriers that make that difference probably lie mostly on the host's atoms."], "on HSE06": ["Our DFT code then relaxed the perfect cell and six of the defect's structures in HSE06, on the same lattice. The perfect cell's atoms hardly moved. The valence-band top is the perfect cell's highest level, moved by HSE06's step from its k-point to the true top, and the gap of 6.5 eV is HSE06's by our DFT code.", "A charge of +2 isn't counted, since in r²SCAN the last carrier at +2 lies on the host, and is repelled by the defect.", "At each structure's end our DFT code searched for a lower electronic state, with the net spin free. The atoms were held in that search, so it can miss a state that is lower only once they have moved. At a charge of +3 it found a state 0.36 eV lower, with a net moment of 2.0 μB, which isn't counted, since a carrier is in a band or a wide orbital there, which gains too much by exchange with itself in so small a cell.", "At a charge of +3 the defect was also relaxed from the structure and spin that it has in DD-RSH-CAM, which gave no clearly lower state that it holds tightly.", "With r²SCAN, VASP also relaxed the states that are stable or nearly so in a larger supercell, of 160 atoms whose images lie 12.6 Å apart, and corrected them likewise. That changed their energies by 0.00 eV at +2, −0.04 eV at +1, −0.04 eV at 0 and −0.05 eV at −1. HSE06 wasn't run in that cell, and its energies at those charges are given the same changes. Any other charge takes the change of the nearest one that was repeated.", "As the Fermi level rises through the gap, the defect's charge seems to go from +2 to +1, then −1. (+2/+1) isn't settled, and came out 0.16 eV above the valence-band top and 6.38 eV below the conduction-band bottom. (+1/−1) lies 3.01 eV above the valence-band top and 3.52 eV below the conduction-band bottom. It takes more than one electron at once (negative U), and there the charge 0 lies 0.43 eV higher.", "Counting from the valence-band top, the study from r²SCAN's energies, in the same gap, has (+2/+1) at 0.39 eV; (+1/−1) at 2.95 eV. Not all of that study's levels are settled.", "At a charge of −1, it has 4 Mg at 1.87 Å and 4 O at 2.18 Å. At a charge of +1, it has 6 Mg at 2.10 to 2.36 Å and 1 O at 2.48 Å, and one O atom has moved 2.3 Å away from it, and two O have formed a bond of 1.41 Å. At a charge of +2, with one unpaired electron and 76% of the atoms' spin on two O, it has 6 Mg at 2.10 to 2.39 Å and 1 O at 2.36 Å, and one O atom has moved 2.2 Å away from it, and two O have formed a bond of 1.30 Å.", "The defect's own relaxation in HSE06 gained 0.14 eV at +3, 0.13 eV at +2, 0.02 eV at +1, 0.01 eV at 0 and 0.00 eV at −1.", "The following capture's numbers are only for information, and aren't settled, since one of its two states isn't counted as stable. At a charge of 0 the defect can capture an electron from the conduction-band bottom, which frees 3.96 eV. Of that relaxation, 0.45 eV is the correction for the cell's size, mostly for the ions' polarisation beyond it. The motion and its forces are only those within the cell. By the forces that set off that motion, the phonons' mean energy is 71 meV, and so the Huang–Rhys factor is 32. That makes the band 0.96 eV wide at half its height in the cold, and 1.02 eV at 300 K. The two states' parabolas cross 0.30 eV up, which is the classical barrier to capture without light. Any error in HSE06's gap passes into these energies. This capture is at the level (0/−1), 2.58 eV above the valence-band top and 3.96 eV below the conduction-band bottom. That isn't among the levels above, since the state at a charge of 0 misses being stable by 0.43 eV where it comes nearest. In that state, with one unpaired electron and 70% of the atoms' spin on one O, it has 3 Mg at 1.87 Å and 1 O at 1.87 Å, and one O atom has moved 0.8 Å away from it.", "That near the valence-band top, and at so high a charge, (+2/+1) may not lie in the gap at all, given the error of the correction for the cell's size.", "HSE06 often makes so wide a gap too narrow, by a few tenths of an eV or, in the widest, by over 2 eV, so levels may lie further from one edge or both than is given, and one just inside the true gap may be missed.", "The search can miss holes that are trapped on separate anions, and the hybrid was given a further start for them only where its notes say so, on one choice of atoms. So a state with several holes may lie lower than any here, by some tenths of an eV or more, which would move or add levels on the valence band's side."], "on DD-RSH-CAM": ["Our DFT code then relaxed the perfect cell and five of the defect's structures in DD-RSH-CAM, on the same lattice. The perfect cell's atoms hardly moved. The valence-band top is the perfect cell's highest level, moved by DD-RSH-CAM's step from its k-point to the true top, and the gap of 8.5 eV is DD-RSH-CAM's by our DFT code. DD-RSH-CAM's share of exact exchange falls from 100% at short range to 33% at long range, which is the inverse of the crystal's electronic permittivity, and is half way between at 0.3 Å.", "A charge of +2 isn't counted, since in r²SCAN the last carrier at +2 lies on the host, and is repelled by the defect.", "At each structure's end our DFT code searched for a lower electronic state, with the net spin free. The atoms were held in that search, so it can miss a state that is lower only once they have moved. At a charge of +3 the state that counts is that search's, with two unpaired electrons, and lies 0.58 eV below the state with no net spin from which the search began, which is part of its gain on relaxing.", "With r²SCAN, VASP also relaxed the states that are stable or nearly so in a larger supercell, of 160 atoms whose images lie 12.6 Å apart, and corrected them likewise. That changed their energies by 0.00 eV at +2, −0.04 eV at +1, −0.04 eV at 0 and −0.05 eV at −1. DD-RSH-CAM wasn't run in that cell, and its energies at those charges are given the same changes. Any other charge takes the change of the nearest one that was repeated.", "As the Fermi level rises through the gap, the defect's charge seems to go from +2 to +1, then −1. (+2/+1) isn't settled, and came out 1.46 eV above the valence-band top and 7.07 eV below the conduction-band bottom. (+1/−1) lies 4.38 eV above the valence-band top and 4.15 eV below the conduction-band bottom. It takes more than one electron at once (negative U), and there the charge 0 lies 0.27 eV higher.", "Counting from the valence-band top, the study from r²SCAN's energies, in HSE06's gap of 6.5 eV, has (+2/+1) at 0.39 eV; (+1/−1) at 2.95 eV. That puts (+2/+1) 6.15 eV and (+1/−1) 3.59 eV below HSE06's conduction-band bottom. Not all of that study's levels are settled.", "At a charge of −1, it has 4 Mg at 1.87 Å and 4 O at 2.18 Å. At a charge of +1, it has 6 Mg at 2.09 to 2.36 Å and 1 O at 2.50 Å, and one O atom has moved 2.3 Å away from it, and two O have formed a bond of 1.39 Å. At a charge of +2, with one unpaired electron and 87% of the atoms' spin on two O, it has 6 Mg at 2.10 to 2.40 Å and 1 O at 2.37 Å, and one O atom has moved 2.2 Å away from it, and two O have formed a bond of 1.28 Å.", "The defect's own relaxation in DD-RSH-CAM gained 1.26 eV at +3, 0.36 eV at +2, 0.06 eV at +1, 0.01 eV at 0 and 0.01 eV at −1.", "The following capture's numbers are only for information, and aren't settled, since one of its two states isn't counted as stable. At a charge of 0 the defect can capture an electron from the conduction-band bottom, which frees 4.42 eV. Of that relaxation, 0.46 eV is the correction for the cell's size, mostly for the ions' polarisation beyond it. The motion and its forces are only those within the cell. By the forces that set off that motion, the phonons' mean energy is 71 meV, and so the Huang–Rhys factor is 34. That makes the band 0.97 eV wide at half its height in the cold, and 1.03 eV at 300 K. The two states' parabolas cross 0.43 eV up, which is the classical barrier to capture without light. Any error in DD-RSH-CAM's gap passes into these energies. This capture is at the level (0/−1), 4.11 eV above the valence-band top and 4.42 eV below the conduction-band bottom. That isn't among the levels above, since the state at a charge of 0 misses being stable by 0.27 eV where it comes nearest. In that state, with one unpaired electron and 77% of the atoms' spin on one O, it has 3 Mg at 1.86 Å and 1 O at 1.89 Å, and one O atom has moved 0.9 Å away from it.", "In our tests on oxides of Zn, Cd or main-group metals, DD-RSH-CAM's gap was usually wider than the measured one, in nine of them by 0.7 eV on average. So this gap may be too wide, and levels may lie nearer one edge or both than is given.", "The search can miss holes that are trapped on separate anions, and the hybrid was given a further start for them only where its notes say so, on one choice of atoms. So a state with several holes may lie lower than any here, by some tenths of an eV or more, which would move or add levels on the valence band's side."]}, "run_times": ["HSE06 single point, with a search for lower states, in our DFT code, 2 runs (78 to 79 atoms): 100 to 170 s each on 8 vCPUs (AMD EPYC, Intel Xeon).", "HSE06 relaxation, with a search for lower states, in our DFT code, 7 runs (78 to 79 atoms): 84 to 2,930 s each on 8 vCPUs (AMD EPYC, Intel Xeon).", "HSE06 band edges of the host in our DFT code (2 atoms): 5 s on 16 vCPUs (AMD EPYC).", "DD-RSH-CAM single point, with a search for lower states, in our DFT code, 2 runs (78 to 79 atoms): 275 to 405 s each on 8 vCPUs (AMD EPYC, Intel Xeon).", "DD-RSH-CAM relaxation, with a search for lower states, in our DFT code, 6 runs (78 to 79 atoms): 141 to 4,737 s each on 8 vCPUs (AMD EPYC, Intel Xeon).", "DD-RSH-CAM band edges of the host in our DFT code (2 atoms): 6 s on 16 vCPUs (AMD EPYC).", "HSE06 single point of a reference in our DFT code (2 atoms): 5 s on 8 vCPUs (AMD EPYC).", "r²SCAN single point, with a search for lower states, in our DFT code, 4 runs (78 to 79 atoms): 50 to 168 s each on 8 vCPUs (Intel Xeon).", "r²SCAN single point of a reference in our DFT code (2 atoms): 5 s on 8 vCPUs (AMD EPYC).", "G₀W₀ of the host in our DFT code (2 atoms): 9 s on 16 vCPUs (Intel Xeon).", "G₀W₀ of a doped supercell in our DFT code, 2 runs (79 atoms): 47 to 181 s each on 16 vCPUs (Intel Xeon)."]}